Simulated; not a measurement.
{"formula": "Li8Ta2O9", "space_group": "P-1", "property": "doping limits", "method": {"name": "r²SCAN supercells of the charged native defects, at one k-point, corrected for their size, and set against HSE06's band edges", "program": "VASP 6.6.1, with our DFT code for the band edges and the permittivity, and pydefect 0.10.1 for the correction", "known_error": "Where two crystals' limits differed by 0.75 eV or more, the one with the lower value had reached the higher measured carrier density in 26 of 26 p-type pairs, mostly against three oxides, and 36 of 47 n-type ones, and in wide gaps the limits can be too hopeful by 0.7 eV or more."}, "notes": ["A limit is the Fermi level at which the first of these native defects costs nothing, and says nothing of whether a dopant dissolves or is shallow.", "The remaining notes are on the crystal's structure and ground state.", "In a wide-gap oxide of Ti, V, Nb, Ta, Mo or W, the gap in r²SCAN is typically 0 to 15% below the measured edge of absorption, by our tests."], "caution": "Some of these results are doubtful; see the notes after them.", "values": {"host_band_gap_eV": 5.57, "p_type_limit_above_valence_band_eV": null, "n_type_limit_below_conduction_band_eV": 0.21, "growth_for_these_limits": "the best for each doping", "are_only_lower_bounds": true}, "structure": {"cell": {"a": 5.846, "b": 8.753, "c": 15.172, "alpha": 87.21, "beta": 79.21, "gamma": 70.63}, "sites": [["Li", "2i", 0.0259, 0.1259, 0.0415], ["Li", "2i", 0.0695, 0.6217, 0.4637], ["Li", "2i", 0.0909, 0.878, 0.7354], ["Li", "2i", 0.0976, 0.4095, 0.1404], ["Li", "2i", 0.1726, 0.6242, 0.237], ["Li", "2i", 0.1753, 0.8704, 0.5369], ["Li", "2i", 0.2061, 0.3729, 0.9603], ["Li", "2i", 0.242, 0.9095, 0.3479], ["Li", "2i", 0.287, 0.6269, 0.0493], ["Li", "2i", 0.2897, 0.3757, 0.764], ["Li", "2i", 0.3292, 0.1295, 0.4459], ["Li", "2i", 0.3716, 0.8388, 0.1587], ["Li", "2i", 0.4188, 0.379, 0.5219], ["Li", "2i", 0.4405, 0.877, 0.9794], ["Li", "2i", 0.4481, 0.1237, 0.2623], ["Li", "2i", 0.4727, 0.6602, 0.6468], ["Ta", "2i", 0.0077, 0.375, 0.3487], ["Ta", "2i", 0.1403, 0.1231, 0.8558], ["Ta", "2i", 0.2427, 0.129, 0.6391], ["Ta", "2i", 0.391, 0.6254, 0.8543], ["O", "2i", 0.0223, 0.355, 0.857], ["O", "2i", 0.0361, 0.1384, 0.5549], ["O", "2i", 0.0408, 0.874, 0.2524], ["O", "2i", 0.1021, 0.3766, 0.6591], ["O", "2i", 0.1005, 0.6351, 0.9401], ["O", "2i", 0.1304, 0.1434, 0.3433], ["O", "2i", 0.1459, 0.8889, 0.0632], ["O", "2i", 0.194, 0.6238, 0.7496], ["O", "2i", 0.205, 0.3852, 0.4359], ["O", "2i", 0.2641, 0.8733, 0.8414], ["O", "2i", 0.277, 0.6128, 0.5605], ["O", "2i", 0.3088, 0.3724, 0.247], ["O", "2i", 0.3413, 0.1117, 0.9426], ["O", "2i", 0.3591, 0.8968, 0.6425], ["O", "2i", 0.4217, 0.1255, 0.7501], ["O", "2i", 0.4231, 0.3627, 0.0569], ["O", "2i", 0.4753, 0.8556, 0.441], ["O", "2i", 0.4886, 0.6056, 0.1559]], "relaxed_in": "r²SCAN", "starting_structure": "a guess, made by putting other elements into another crystal's structure, and relaxing or resizing it with learned potentials"}, "ground_state": {"method": "r²SCAN", "program": "our DFT code", "energy_above_hull_meV_per_atom": 0, "magnetic_order": "none"}, "notes_on_the_results": {"notes": ["The limits are from vacancies of Li, Ta and O; interstitial Li, Ta and O; the antisites O on Li, O on Ta, Li on O, Ta on O, Ta on Li and Li on Ta. Of the sites of Li, Ta and O, only three each were calculated. Net charges are in brackets, with any spin. With its electrons paired, each is taken at its usual charges, or, if it has none, at growing charges of both signs, up to one that is too great for it, and beyond 4 only as far as its ions' full charges lead. Unpaired electrons are tried where one of those states has a level for them. A listed state needn't be the defect's stable one anywhere in the gap, and at a high charge may include carriers that the host traps beside it. The supercell has 152 atoms, and its images lie 8.8 Å apart. There, at one mean-value k-point, away from Γ, VASP relaxed 163 defect structures with PBEsol, and then, with r²SCAN, each defect's best at each charge that it held. A relaxation stops, often at its first step in the second functional, once it is predicted to gain under 4 meV more in the first or 8 meV in the second, and that gain is counted. One that runs out of steps may have up to 50 meV left. The size correction (after Kumagai and Oba) uses a static permittivity of 15.5 to 18.0 by axis.", "Aligned by the mean electrostatic potential, HSE06's valence-band top lies 0.77 eV below r²SCAN's, and its conduction-band bottom 0.31 eV above r²SCAN's, whose gap is 4.49 eV with the supercell's settings. These values leave out spin–orbit coupling, which narrows the ground state's gap by 0.03 eV. HSE06 can make a gap this wide too narrow, and both limits too hopeful. In our tests the limits were up to 0.7 eV too hopeful in main-group oxides and nitrides, and the gaps fell shortest in salts, while those of titanates and a tantalate were about right. The chemical potentials are bounded by the crystal's competing phases, calculated in our DFT code with r²SCAN at 0 K, and by O₂ at 1000 K and 1 bar, with free energies from CODATA and the NIST-JANAF tables. Any lower form of its own formula is ignored.", "p-type limit: not settled, since the atoms didn't settle around one form of Ta on O (7+), which might pin first. The structures that did settle put it at 1.19 eV or more, counted from the valence-band top into the gap. With the Fermi level at that value, Ta on Li (4+) costs nothing. This is with chemical potentials, counted from the elements at 0 K, of −2.42 eV for Li, −10.21 eV for Ta and −1.10 eV for O, in equilibrium with O₂ gas at 1000 K and 1 bar and solid Li₂O from the Materials Project.", "In that growth, with the Fermi level at the valence-band top, the formation energies, in the order in which the donors would pin it, are −4.76 eV for Ta on Li (4+), −2.24 eV for the O vacancy (2+), −3.29 eV for Li on O (3+), −0.97 eV for interstitial Li (+), −2.66 eV for interstitial Ta (5+), −1.13 eV for Ta on Li (3+, spin 1/2), −2.02 eV for Ta on O (7+), −0.05 eV for Ta on O (6+, spin 1/2), 0.24 eV for Li on O (2+, spin 1/2), 0.70 eV for interstitial Ta (4+, spin 1/2), 1.57 eV for Ta on O (5+), 1.81 eV for O on Li (3+), 3.72 eV for Ta on O (4+, spin 1/2), 2.03 eV for O on Li (2+, spin 1/2), 1.46 eV for the O vacancy (+, spin 1/2), 7.46 eV for Ta on O (3+, spin 1), 2.63 eV for O on Li (+), 4.49 eV for Li on O (+), 11.56 eV for Ta on O (2+, spin 1/2), 6.84 eV for O on Ta (+, spin 1) and 16.05 eV for Ta on O (+, spin 1). For a lower form of Ta on O (6+, spin 1/2) there is only a rough estimate from PBEsol, by which it would pin the Fermi level later. Ta on Li (4+) has 6 O at 1.95 to 2.04 Å, where Li had 6 O at 2.05 to 2.19 Å.", "n-type limit: 0.21 eV, counted from the conduction-band bottom into the gap. With the Fermi level there, interstitial O (2−) costs nothing. By HSE06's edges that is too near the edge to tell whether n-type doping is hindered. This is in the growth that favours n-type doping most, with chemical potentials, counted from the elements at 0 K, of −0.38 eV for Li, 0.00 eV for Ta and −5.18 eV for O, in equilibrium with elemental Ta and solid Li₂O from the Materials Project.", "In that growth, with the Fermi level at the conduction-band bottom, the formation energies, in the order in which the acceptors would pin it, are −0.41 eV for interstitial O (2−), −0.01 eV for the Li vacancy (−), 0.01 eV for O on Li (3−), 0.15 eV for Li on Ta (4−), 2.98 eV for the Ta vacancy (5−), 2.34 eV for Li on Ta (3−, spin 1/2), 4.51 eV for the Ta vacancy (4−, spin 1/2), 6.09 eV for O on Ta (5−), 3.88 eV for Li on O (3−), 2.98 eV for O on Li (2−, spin 1/2), 3.56 eV for Li on O (2−, spin 1/2), 8.22 eV for O on Ta (4−, spin 1/2), 2.59 eV for interstitial O (−, spin 1/2), 8.19 eV for Ta on O (3−), 7.15 eV for Ta on O (2−, spin 1/2), 3.64 eV for Li on O (−), 12.06 eV for O on Ta (3−), 6.43 eV for O on Li (−), 13.88 eV for O on Ta (2−, spin 1/2), 7.22 eV for Ta on O (−) and 17.05 eV for O on Ta (−). Where a defect costs more at a greater charge, by these energies it never takes that charge with the Fermi level in the gap. For a lower form of Li on O (−) there is only a rough estimate from PBEsol, by which it would pin the Fermi level later. Interstitial O (2−) has 6 Li at 1.85 to 1.89 Å.", "O on Ta (3+) and O on Ta (2+) are left out, since each doesn't hold that charge here, and takes electrons from the valence band or from distant atoms. O on Ta (7−) and O on Ta (6−) are left out, since each doesn't hold that charge here, and gives electrons to the conduction band or to distant atoms. Whether a defect holds a charge was tested only in PBEsol or r²SCAN, so a state that is left out might be held with the Fermi level between r²SCAN's band edge and HSE06's. The n-type limit lies beyond r²SCAN's own band edge, so such a state could pin the Fermi level sooner. One of the runs for each of O on Li (3+), Ta on O (5+), O on Li (3−), O on Ta (5−), O on Ta (7−), O on Ta (2−, spin 1/2) and Ta on O (3−) gave no usable energy, so a cheaper form may have been missed. A hole or an electron in a wide orbital that is made of a band's own states is taken to move with that band's edge from r²SCAN to HSE06. The formation energies above include that change, which is 0.77 eV for O on Ta (+, spin 1) and 0.61 eV for Ta on O (3−).", "A self-trapped electron in the perfect crystal, which isn't counted here, costs nothing with the Fermi level 0.37 eV below the conduction-band bottom, so by this method it pins the Fermi level there first."]}, "run_times": {"this_property": ["Our DFT code, r²SCAN single point (76 atoms, 16 k-points): 16 s on 16 vCPUs (AMD EPYC).", "Our DFT code, HSE06 single point with band energies (76 atoms, 12 k-points, bands at 6 k-points): 6.6 min on 32 vCPUs (AMD EPYC).", "Our DFT code, r²SCAN single point with band energies (76 atoms, 30 k-points, bands at 4 k-points): 20 s on 16 vCPUs (AMD EPYC).", "Our DFT code, r²SCAN DFPT Γ-point phonons, permittivity and Born charges with their ground state (76 atoms, 16 k-points, further k-points of its own for the field's response): 7.3 min on 16 vCPUs (AMD EPYC).", "pydefect, finite-size charge corrections, 199 runs: 2 to 4 s each on 4 vCPUs, summing to 10 min.", "Its runs, timed or not, include those on the perfect crystal, and any on an element, but not those behind its hull of competing phases."]}}